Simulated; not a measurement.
{"material": "amorphous Mg₀.₉Ba₀.₁O₁ on monolayer MoS₂", "family": "amorphous insulators on monolayer channels", "design": {"channel": "MoS2", "host": "Mg", "guest": "Ba", "share": 0.1, "nitrogen": 0}, "what": "one periodic stack of amorphous Mg₀.₉Ba₀.₁O₁ and monolayer MoS₂, with two interfaces", "formula": "Ba7Mg63Mo12H8O74S24", "method": "A stack is periodic, with one perfect trigonal prismatic sheet of 12 formula units between the two faces of a film of the insulator. The film was melted and quenched alone by the learned potential PET-MAD, with every mass set to 25 u, and four hydrogens on each face, which extra anions balance (two H₂O in an oxide). Restraints kept it within 21 Å, the anions apart, and each hydrogen on an anion near its face. That potential, with D3's dispersion, laid the sheet on the film and set the stack's height. Then r²SCAN+rVV10 relaxed its atoms for up to about eight steps at Γ, and r²SCAN at one other k-point lined up the sheet and the film's middle by the potentials at their atoms. The insulator's edges are medians over 6 cells of the glass alone, which PET-MAD quenched and r²SCAN relaxed. They are from PBE0 with 1/ε∞ of exact exchange, in one snapshot of PET-MAD's zero-point and 300 K vibrations. The sheet is cut from the 2H crystal, as r²SCAN+rVV10 relaxes that. Its edges are the free sheet's in HSE06, each moved as spin–orbit coupling moves r²SCAN's. The code is our DFT code, but for the crystal, the spin–orbit shifts and the glass's ε∞, which are VASP's.", "check_against_measurements": {"summary": "This method failed its check, against 20 barriers for holes by photoemission on MoS₂ and WS₂ of one or more layers. A change of insulator was 1.31 eV off (root mean square), where 0.5 was allowed and predicting no change gives 1.28. The values were 1.0 eV off, and the worst, one each of TiO₂ and ZnO, 2.5 eV. Three changes of channel on silica were 0.95 eV off, against 0.57. Six conduction edges by internal photoemission were from 0.4 eV too low to 1.4 eV too high. These figures are from before hydrogen was tethered to the anions in the melt. The channel's gap, which the barrier for electrons subtracts, is unchecked, as are the density, the permittivity and the bonds.", "properties": {}}, "caveats": ["The barriers rest on the dipoles of the film's faces, which the potential and the assumed amount of hydrogen set, and the standard errors leave that out. The potential feels no long-range field, and nothing keeps a film unpolarised. So a stack's barriers are for the film's middle, between faces whose own can differ by 2 eV. An insulator that is grown on a sheet may meet it quite differently, and its screening of the sheet's gap isn't included.", "A stack has a gap if r²SCAN gives it over 0.3 eV at its one k-point. The others are averaged in, and the mean is unsound if they are the majority.", "By our own rule, a cell is partly crystallised if its cations' strongest Bragg peak is over half a perfect crystal's. Glassy ones have 0.15 to 0.4 of it, and some lie between.", "The hybrid's gaps of these glasses can miss those of real films by about 2 eV either way. Silica's is 9.9 eV against a measured 8.9 (Afanas'ev and Stesmans, 2000).", "The quick quench leaves defects in some films, such as molecules of water, or silicon with under four anions."], "this_stack": {"electron_barrier_ev": 3.484, "hole_barrier_ev": -0.055, "r2scan_gap_at_one_k_point_ev": 0.116}, "mean_of_all_stacks": {"electron_barrier_ev": 3.234, "hole_barrier_ev": 0.196, "percent_with_a_gap": 68.75}, "partly_crystallised": false, "strongest_bragg_peak_of_the_cations": 0.174, "closest_pair_across_without_hydrogen": {"atoms": "S–O", "angstrom": 3.02}, "hydrogens_on_no_anion": 0, "oxygens_with_two_or_more_hydrogens": 0, "quench_ps": 15.6, "structure_from_learned_potential": {"lattice_angstrom": [[11.0, 0.0, 0.0], [-5.5, 9.526, 0.0], [0.0, 0.0, 27.149]], "sites_fractional": [["Mo", 0.1846, 0.6776, 0.0581], ["S", 0.8507, 0.3437, 0.0007], ["S", 0.8501, 0.3433, 0.115], ["Mo", 0.3514, 0.0114, 0.0588], ["S", 0.0177, 0.6776, 0.0014], ["S", 0.0174, 0.6761, 0.1155], ["Mo", 0.1857, 0.1769, 0.0587], ["S", 0.8536, 0.8448, 0.002], ["S", 0.8521, 0.8449, 0.1163], ["Mo", 0.352, 0.5094, 0.0582], ["S", 0.0186, 0.1761, 0.0011], ["S", 0.019, 0.1778, 0.1154], ["Mo", 0.5173, 0.8429, 0.0589], ["S", 0.1853, 0.5107, 0.0008], ["S", 0.1871, 0.5123, 0.114], ["Mo", 0.5179, 0.3437, 0.0586], ["S", 0.185, 0.0105, 0.0015], ["S", 0.186, 0.0117, 0.1161], ["Mo", 0.6855, 0.6775, 0.059], ["S", 0.3515, 0.3427, 0.0011], ["S", 0.3519, 0.3439, 0.1158], ["Mo", 0.8525, 0.0102, 0.0586], ["S", 0.5175, 0.6767, 0.002], ["S", 0.5176, 0.6764, 0.1161], ["Mo", 0.6842, 0.1773, 0.0581], ["S", 0.3515, 0.8452, 0.0019], ["S", 0.3508, 0.8442, 0.1157], ["Mo", 0.8508, 0.5101, 0.0584], ["S", 0.5176, 0.1771, 0.0014], ["S", 0.5191, 0.1778, 0.1158], ["Mo", 0.0191, 0.8447, 0.0591], ["S", 0.6846, 0.5107, 0.0014], ["S", 0.6848, 0.5101, 0.1159], ["Mo", 0.0178, 0.3436, 0.0579], ["S", 0.685, 0.0097, 0.0014], ["S", 0.6847, 0.011, 0.1151], ["O", 0.9681, 0.6612, 0.8515], ["Mg", 0.5881, 0.8265, 0.869], ["Mg", 0.7176, 0.8838, 0.3964], ["Mg", 0.6373, 0.9312, 0.7728], ["O", 0.0447, 0.4227, 0.2155], ["O", 0.4087, 0.6728, 0.6316], ["Mg", 0.2215, 0.2445, 0.7807], ["O", 0.5048, 0.7617, 0.3733], ["Mg", 0.7832, 0.8877, 0.6834], ["O", 0.2737, 0.9816, 0.5362], ["O", 0.8429, 0.3735, 0.5618], ["O", 0.073, 0.9117, 0.239], ["Ba", 0.1574, 0.7167, 0.2361], ["Mg", 0.2126, 0.439, 0.365], ["Mg", 0.4463, 0.0234, 0.4317], ["O", 0.4723, 0.5761, 0.4554], ["Mg", 0.1329, 0.9073, 0.386], ["Mg", 0.601, 0.5821, 0.505], ["O", 0.8199, 0.3348, 0.812], ["O", 0.5037, 0.1775, 0.8307], ["O", 0.5547, 0.0959, 0.3729], ["O", 0.0408, 0.2187, 0.7987], ["O", 0.1913, 0.666, 0.5681], ["Mg", 0.5794, 0.8831, 0.3096], ["O", 0.4143, 0.4071, 0.7697], ["Mg", 0.5705, 0.6089, 0.7806], ["Mg", 0.7332, 0.5433, 0.7021], ["Mg", 0.9805, 0.4713, 0.6717], ["O", 0.705, 0.8106, 0.6206], ["O", 0.863, 0.5585, 0.6469], ["O", 0.7007, 0.6995, 0.7217], ["O", 0.548, 0.4472, 0.6559], ["O", 0.3692, 0.4, 0.3663], ["Mg", 0.6506, 0.991, 0.5044], ["O", 0.7424, 0.7148, 0.3941], ["O", 0.1695, 0.5632, 0.7895], ["Mg", 0.4704, 0.08, 0.3037], ["Mg", 0.1807, 0.0388, 0.6932], ["O", 0.5738, 0.1194, 0.4924], ["Mg", 0.4378, 0.352, 0.5939], ["O", 0.682, 0.5573, 0.8246], ["O", 0.6462, 0.3767, 0.7447], ["O", 0.3628, 0.4487, 0.2483], ["Mg", 0.8459, 0.6648, 0.4493], ["O", 0.4821, 0.5271, 0.5636], ["O", 0.9141, 0.6276, 0.7446], ["O", 0.0315, 0.8767, 0.4496], ["O", 0.2654, 0.855, 0.7967], ["Mg", 0.902, 0.928, 0.4818], ["Mg", 0.0076, 0.3758, 0.7942], ["Mg", 0.7358, 0.1741, 0.3449], ["Mg", 0.4169, 0.7161, 0.446], ["O", 0.222, 0.5511, 0.4223], ["O", 0.7791, 0.9953, 0.4555], ["Mg", 0.1684, 0.4005, 0.2605], ["Mg", 0.7121, 0.3791, 0.618], ["Mg", 0.107, 0.2372, 0.6405], ["Mg", 0.1634, 0.0848, 0.2804], ["Mg", 0.8274, 0.5127, 0.8016], ["O", 0.3611, 0.1708, 0.2936], ["O", 0.6316, 0.4729, 0.3155], ["O", 0.6723, 0.8485, 0.2534], ["Mg", 0.6771, 0.3223, 0.5177], ["Mg", 0.3229, 0.7235, 0.8223], ["Mg", 0.8548, 0.9686, 0.5864], ["Mg", 0.8761, 0.8034, 0.7619], ["Mg", 0.5604, 0.6203, 0.6276], ["O", 0.9726, 0.584, 0.4704], ["O", 0.0775, 0.0165, 0.3464], ["O", 0.2497, 0.1094, 0.8173], ["Mg", 0.3097, 0.735, 0.3455], ["O", 0.7308, 0.0436, 0.5696], ["Mg", 0.1639, 0.0233, 0.5825], ["Mg", 0.7435, 0.2665, 0.7352], ["Mg", 0.0134, 0.5448, 0.3355], ["O", 0.1715, 0.2195, 0.707], ["O", 0.7117, 0.2374, 0.6606], ["Mg", 0.1196, 0.6962, 0.7582], ["Mg", 0.3028, 0.8203, 0.5225], ["O", 0.0436, 0.3709, 0.6252], ["O", 0.306, 0.0753, 0.4138], ["Mg", 0.7548, 0.4029, 0.2938], ["Mg", 0.8169, 0.7099, 0.8674], ["Mg", 0.1401, 0.6752, 0.4335], ["O", 0.1762, 0.4213, 0.5234], ["Ba", 0.8325, 0.1395, 0.2275], ["Mg", 0.5218, 0.0786, 0.6759], ["O", 0.7724, 0.0165, 0.339], ["O", 0.9267, 0.5784, 0.2793], ["Mg", 0.1536, 0.2349, 0.533], ["O", 0.4456, 0.9517, 0.6185], ["Mg", 0.8957, 0.0367, 0.8209], ["Mg", 0.4068, 0.046, 0.7738], ["Ba", 0.568, 0.3314, 0.3993], ["Mg", 0.5465, 0.3598, 0.8083], ["Mg", 0.2789, 0.4267, 0.4616], ["Mg", 0.2826, 0.7574, 0.6314], ["O", 0.6913, 0.7534, 0.9033], ["O", 0.231, 0.2295, 0.47], ["Mg", 0.833, 0.2066, 0.6141], ["O", 0.508, 0.7419, 0.799], ["Ba", 0.9473, 0.6866, 0.5561], ["Mg", 0.1185, 0.908, 0.8131], ["O", 0.2382, 0.2233, 0.5967], ["Mg", 0.2066, 0.0371, 0.4769], ["O", 0.8241, 0.9737, 0.7491], ["O", 0.8496, 0.3729, 0.3606], ["O", 0.0859, 0.9014, 0.6365], ["Mg", 0.0131, 0.743, 0.681], ["Mg", 0.4626, 0.3184, 0.7113], ["O", 0.0628, 0.1993, 0.2754], ["O", 0.1495, 0.6687, 0.6864], ["Mg", 0.471, 0.0805, 0.5606], ["Mg", 0.6684, 0.1635, 0.8366], ["Mg", 0.9665, 0.1637, 0.725], ["O", 0.71, 0.0116, 0.8406], ["O", 0.9267, 0.8788, 0.8292], ["O", 0.1864, 0.5408, 0.3122], ["O", 0.9124, 0.082, 0.6511], ["O", 0.131, 0.7332, 0.3659], ["Mg", 0.0517, 0.4627, 0.5622], ["Ba", 0.2827, 0.5242, 0.7125], ["Ba", 0.932, 0.3251, 0.4466], ["Mg", 0.5352, 0.594, 0.3858], ["O", 0.4754, 0.8011, 0.5269], ["O", 0.0745, 0.2589, 0.3896], ["O", 0.7884, 0.7432, 0.5099], ["Mg", 0.2184, 0.1926, 0.3943], ["O", 0.6776, 0.4655, 0.4769], ["O", 0.4013, 0.8753, 0.2935], ["O", 0.399, 0.7697, 0.8882], ["Mg", 0.3471, 0.5968, 0.5593], ["Mg", 0.9777, 0.1184, 0.3396], ["Ba", 0.8306, 0.7398, 0.2999], ["O", 0.5514, 0.2754, 0.5747], ["O", 0.0154, 0.0317, 0.5415], ["Mg", 0.4356, 0.3702, 0.2985], ["O", 0.3254, 0.8294, 0.4513], ["O", 0.5856, 0.0594, 0.7451], ["O", 0.9504, 0.336, 0.724], ["O", 0.3801, 0.1157, 0.7067], ["O", 0.0699, 0.8914, 0.7389], ["Mg", 0.5623, 0.8651, 0.5967], ["O", 0.6768, 0.1999, 0.2788], ["H", 0.0594, 0.9288, 0.2053], ["H", 0.395, 0.4511, 0.2153], ["H", 0.6115, 0.7874, 0.2281], ["H", 0.0568, 0.4194, 0.1807], ["H", 0.0129, 0.6276, 0.8735], ["H", 0.3403, 0.136, 0.8343], ["H", 0.3659, 0.7949, 0.9168], ["H", 0.6384, 0.6951, 0.9305]]}, "structure_after_r2scan": {"lattice_angstrom": [[11.0, 0.0, 0.0], [-5.5, 9.526, 0.0], [0.0, 0.0, 27.149]], "sites_fractional": [["Mo", 0.1956, 0.7404, 0.0553], ["S", 0.8622, 0.4071, 0.9978], ["S", 0.862, 0.4061, 0.1131], ["Mo", 0.3624, 0.0739, 0.0557], ["S", 0.0283, 0.7402, 0.9982], ["S", 0.0292, 0.74, 0.1132], ["Mo", 0.1959, 0.2396, 0.0552], ["S", 0.8619, 0.9055, 0.9982], ["S", 0.8624, 0.9072, 0.1135], ["Mo", 0.3626, 0.5738, 0.0556], ["S", 0.0288, 0.2397, 0.9977], ["S", 0.0287, 0.2384, 0.1121], ["Mo", 0.528, 0.9057, 0.0558], ["S", 0.1959, 0.5736, 0.9978], ["S", 0.1963, 0.5746, 0.1124], ["Mo", 0.5291, 0.4064, 0.0559], ["S", 0.1956, 0.0729, 0.9979], ["S", 0.1962, 0.0743, 0.1133], ["Mo", 0.6956, 0.74, 0.0562], ["S", 0.3631, 0.4072, 0.998], ["S", 0.3617, 0.4063, 0.113], ["Mo", 0.8619, 0.0725, 0.0551], ["S", 0.5293, 0.74, 0.9988], ["S", 0.5284, 0.7396, 0.1136], ["Mo", 0.6954, 0.2407, 0.0553], ["S", 0.3623, 0.9073, 0.9982], ["S", 0.3617, 0.9066, 0.1132], ["Mo", 0.8623, 0.5728, 0.0559], ["S", 0.5287, 0.2404, 0.998], ["S", 0.5292, 0.2401, 0.1133], ["Mo", 0.0292, 0.9074, 0.0559], ["S", 0.6959, 0.5731, 0.9989], ["S", 0.6957, 0.5729, 0.1136], ["Mo", 0.0286, 0.4067, 0.0553], ["S", 0.6946, 0.0727, 0.9979], ["S", 0.695, 0.0734, 0.1124], ["O", 0.9448, 0.6264, 0.863], ["Mg", 0.5866, 0.816, 0.871], ["Mg", 0.7162, 0.8663, 0.3962], ["Mg", 0.6371, 0.9211, 0.7754], ["O", 0.051, 0.4089, 0.2113], ["O", 0.406, 0.6604, 0.6326], ["Mg", 0.2217, 0.2343, 0.7808], ["O", 0.5008, 0.7448, 0.3736], ["Mg", 0.7825, 0.8775, 0.6854], ["O", 0.2744, 0.9695, 0.5358], ["O", 0.8412, 0.3654, 0.5642], ["O", 0.0674, 0.8901, 0.237], ["Ba", 0.1561, 0.6969, 0.2372], ["Mg", 0.2106, 0.4212, 0.3647], ["Mg", 0.4441, 0.0082, 0.4312], ["O", 0.4682, 0.5619, 0.4562], ["Mg", 0.1314, 0.8908, 0.3862], ["Mg", 0.5975, 0.568, 0.5056], ["O", 0.8216, 0.3232, 0.8143], ["O", 0.505, 0.1669, 0.8349], ["O", 0.5497, 0.0753, 0.3708], ["O", 0.0416, 0.2066, 0.8002], ["O", 0.1893, 0.6541, 0.5688], ["Mg", 0.5728, 0.8601, 0.3097], ["O", 0.4135, 0.3967, 0.7704], ["Mg", 0.5668, 0.5977, 0.7822], ["Mg", 0.7355, 0.5347, 0.7054], ["Mg", 0.9787, 0.4591, 0.6723], ["O", 0.7032, 0.7996, 0.6225], ["O", 0.8633, 0.5493, 0.6505], ["O", 0.6983, 0.6885, 0.7238], ["O", 0.5528, 0.4351, 0.6564], ["O", 0.3688, 0.3833, 0.365], ["Mg", 0.6498, 0.9782, 0.5045], ["O", 0.737, 0.6947, 0.3932], ["O", 0.1713, 0.5504, 0.7926], ["Mg", 0.4661, 0.0597, 0.3019], ["Mg", 0.1826, 0.032, 0.6925], ["O", 0.5748, 0.1076, 0.4914], ["Mg", 0.4365, 0.3387, 0.5948], ["O", 0.6747, 0.5455, 0.8277], ["O", 0.6477, 0.3677, 0.7478], ["O", 0.3594, 0.4319, 0.2472], ["Mg", 0.8422, 0.6504, 0.4495], ["O", 0.4806, 0.5145, 0.5648], ["O", 0.9168, 0.6239, 0.7506], ["O", 0.0289, 0.8627, 0.4495], ["O", 0.2597, 0.8425, 0.7981], ["Mg", 0.9004, 0.9136, 0.4832], ["Mg", 0.0083, 0.3637, 0.7966], ["Mg", 0.7323, 0.1528, 0.3439], ["Mg", 0.4138, 0.7023, 0.4465], ["O", 0.2176, 0.5335, 0.4215], ["O", 0.7782, 0.9808, 0.455], ["Mg", 0.1638, 0.3807, 0.2601], ["Mg", 0.7069, 0.3692, 0.6209], ["Mg", 0.1044, 0.2249, 0.641], ["Mg", 0.1607, 0.0632, 0.2787], ["Mg", 0.8231, 0.4993, 0.8059], ["O", 0.3601, 0.1529, 0.2882], ["O", 0.631, 0.45, 0.3119], ["O", 0.6628, 0.8216, 0.253], ["Mg", 0.677, 0.3107, 0.5186], ["Mg", 0.3219, 0.7137, 0.8244], ["Mg", 0.8531, 0.9585, 0.5883], ["Mg", 0.8727, 0.7922, 0.7643], ["Mg", 0.5594, 0.6082, 0.6289], ["O", 0.9657, 0.5664, 0.4704], ["O", 0.0759, 0.9957, 0.3444], ["O", 0.2532, 0.1023, 0.8178], ["Mg", 0.3045, 0.7161, 0.3462], ["O", 0.7293, 0.0324, 0.5701], ["Mg", 0.1646, 0.0098, 0.5826], ["Mg", 0.7446, 0.2568, 0.7374], ["Mg", 0.0079, 0.5234, 0.3356], ["O", 0.1724, 0.2126, 0.7073], ["O", 0.7105, 0.2273, 0.6628], ["Mg", 0.1183, 0.6771, 0.7605], ["Mg", 0.2995, 0.8064, 0.5223], ["O", 0.0433, 0.36, 0.6263], ["O", 0.3046, 0.0614, 0.4133], ["Mg", 0.7525, 0.3799, 0.2906], ["Mg", 0.8133, 0.6968, 0.8698], ["Mg", 0.1338, 0.6557, 0.4335], ["O", 0.1736, 0.4079, 0.5244], ["Ba", 0.8277, 0.1065, 0.2292], ["Mg", 0.5213, 0.0676, 0.678], ["O", 0.7701, 0.9953, 0.3368], ["O", 0.926, 0.5559, 0.2775], ["Mg", 0.1515, 0.2215, 0.5343], ["O", 0.4458, 0.9411, 0.6202], ["Mg", 0.8966, 0.0256, 0.8226], ["Mg", 0.4063, 0.0366, 0.7768], ["Ba", 0.5743, 0.3178, 0.3977], ["Mg", 0.5421, 0.3472, 0.8103], ["Mg", 0.2761, 0.4134, 0.4631], ["Mg", 0.2796, 0.7472, 0.6325], ["O", 0.6773, 0.7288, 0.9068], ["O", 0.2248, 0.2148, 0.4703], ["Mg", 0.8292, 0.1962, 0.6151], ["O", 0.5078, 0.7327, 0.8027], ["Ba", 0.9443, 0.6721, 0.5586], ["Mg", 0.1187, 0.9048, 0.8105], ["O", 0.2366, 0.2096, 0.5977], ["Mg", 0.2055, 0.0236, 0.4767], ["O", 0.8218, 0.9628, 0.7516], ["O", 0.8433, 0.3515, 0.3602], ["O", 0.0945, 0.8886, 0.6369], ["Mg", 0.0154, 0.7358, 0.6839], ["Mg", 0.4656, 0.3098, 0.7127], ["O", 0.0578, 0.1772, 0.273], ["O", 0.1476, 0.6565, 0.6885], ["Mg", 0.471, 0.0675, 0.5611], ["Mg", 0.6705, 0.1532, 0.8384], ["Mg", 0.9663, 0.1526, 0.7264], ["O", 0.7118, 0.0008, 0.8443], ["O", 0.9272, 0.8662, 0.8323], ["O", 0.1817, 0.5213, 0.3115], ["O", 0.911, 0.07, 0.6528], ["O", 0.1246, 0.7135, 0.3654], ["Mg", 0.0497, 0.4504, 0.5633], ["Ba", 0.2764, 0.5077, 0.7123], ["Ba", 0.9294, 0.3014, 0.4467], ["Mg", 0.5291, 0.5769, 0.3872], ["O", 0.4736, 0.7896, 0.5271], ["O", 0.0707, 0.2396, 0.3874], ["O", 0.786, 0.7275, 0.51], ["Mg", 0.2176, 0.1785, 0.3947], ["O", 0.6726, 0.4506, 0.4765], ["O", 0.3953, 0.8531, 0.2924], ["O", 0.398, 0.7648, 0.8918], ["Mg", 0.3455, 0.5846, 0.5608], ["Mg", 0.9764, 0.0973, 0.3384], ["Ba", 0.8267, 0.7168, 0.301], ["O", 0.55, 0.2622, 0.5754], ["O", 0.0127, 0.0173, 0.5429], ["Mg", 0.4339, 0.352, 0.297], ["O", 0.3192, 0.8128, 0.4505], ["O", 0.5851, 0.0498, 0.7488], ["O", 0.9527, 0.3277, 0.726], ["O", 0.3807, 0.1065, 0.7094], ["O", 0.0629, 0.8914, 0.7386], ["Mg", 0.5604, 0.8534, 0.5978], ["O", 0.6767, 0.1758, 0.2764], ["H", 0.0437, 0.9039, 0.2041], ["H", 0.3828, 0.4195, 0.2142], ["H", 0.5966, 0.7519, 0.2306], ["H", 0.0682, 0.3971, 0.1775], ["H", 0.9881, 0.59, 0.8844], ["H", 0.3395, 0.1266, 0.8371], ["H", 0.3692, 0.8169, 0.9123], ["H", 0.6039, 0.6364, 0.916]]}, "definitions": "The barrier for holes is the channel's valence edge less the insulator's, and that for electrons is the insulator's conduction edge less the channel's. By our own rule, the glass's valence edge passes over one filled level for every 20 anions, which in oxides usually puts it 0.2 to 0.7 eV under the highest, and with nitrogen can put it further. Its conduction edge passes over up to as many empty levels that are spread over fewer than ten atoms.", "run_times": ["r²SCAN and HSE06 on the channel in our DFT code, 2 runs (3 to 12 atoms): 8 to 30 s each on 16 vCPUs (AMD EPYC, Intel Xeon).", "melt, quench and vibrations of the glass with PET-MAD, 6 runs (126 atoms): 1,960 to 3,613 s each on 4 vCPUs (AMD EPYC).", "r²SCAN relaxation of the glass in our DFT code, 6 runs (126 atoms): 153 to 312 s each on 16 vCPUs (AMD EPYC, Intel Xeon).", "levels of the glass in our DFT code, once with HSE06 and twice with dielectric-dependent PBE0, 6 runs (126 atoms): 444 to 692 s each on 16 vCPUs (AMD EPYC).", "melt and quench of the film with PET-MAD, 16 runs (152 atoms): 1,281 to 3,345 s each on 4 vCPUs (AMD EPYC, Intel Xeon).", "relaxation of the sheet on the film with PET-MAD and D3, 16 runs (188 atoms): 494 to 800 s each on 4 vCPUs (AMD EPYC).", "r²SCAN+rVV10 relaxation of the stack in our DFT code, 16 runs (188 atoms): 93 to 398 s each on 16 vCPUs (AMD EPYC, Intel Xeon)."]}